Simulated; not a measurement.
{"title": "Diffusion of Si through Nb, as an interstitial", "series": ["Guests in Nb, between the sites", "Si in elemental metals, between the sites"], "method": "Plane-wave PAW DFT in our DFT code, in a neutral periodic cell of the ideal crystal, of fixed size, at 0 K, with no zero-point energy or spin–orbit coupling. The learned potential PET-OMat-S 1.0 proposed starting structures, and gives none of the values. r²SCAN relaxed them with quicker settings: a 2×2×2 k-mesh, a smearing of 0.2 eV, coarser grids, larger cores for a host's late metals, and plane waves that fade out around 390 eV. r²SCAN's energies are single points at those structures, on a 5×5×5 mesh (interpolated from a coarser one) with that cutoff at 390 eV and a search for lower electronic and magnetic states, and are extrapolated from a smearing of 0.1 eV to none. PBEsol, RPBE and optB86b-vdW gave single points on the coarse mesh, with spin only where r²SCAN has moments and with those structures stretched to each one's own lattice, and take r²SCAN's correction for the mesh.", "search": "The potential found 3 forms and tried 27 paths between them. r²SCAN then made 9 relaxations, screened the saddles that could matter by single points, and made 4 climbing-image elastic bands, from bent starts. No saddle's vibrations were calculated. The search lets the guest push out a host atom that stays near, but adds no other defect to the ideal crystal. This is diffusion through the perfect lattice, while in a real film grain boundaries are often much faster.", "definitions": "The migration barrier is the highest saddle of the lowest path found on which the guest can travel without end, over the defect's lowest form. The highest saddle over the guest's own element is the solution energy plus the barrier. The guest comes from diamond-cubic Si. A relaxation volume is by how much the defect would swell a free crystal, and directions are on the conventional cell's three axes.", "known_errors": "Against measurements, the main method's activation energies, by the lower of both routes, were 24% off on average (0.28 eV, and at worst 56% too low, for Ni in Zr) for 5 fast diffusers in Ti and Zr. Differences between guests in one host were off by 0.26 eV, which is 26% of their mean size, and 6 of the 6 over 0.3 eV had the right sign. That misses our mark for the values. The barrier wasn't checked apart from the other terms. In tests, a final mesh 1.6 times as dense moved 9 barriers by 0.01 eV on average (0.4% of their size, and 0.03 eV at most), and 21 vacancies' formation energies by 0.03 eV on average (1.4% of their size, and 0.13 eV at most). Cells of twice the size moved 14 barriers by 0.09 eV on average (3.0% of their size, and 0.39 eV at most), and 12 vacancies' formation energies by 0.07 eV on average (2.3% of their size, and 0.29 eV at most). VASP in our DFT code's place moved 7 barriers by 0.01 eV on average (0.3% of their size, and 0.02 eV at most), and 4 vacancies' formation energies by 0.01 eV on average (0.3% of their size, and 0.02 eV at most). The search can miss a lower path or form. Of 53 routes that a test searched again, twice as hard and with other potentials, 4 ended with a saddle or a resting form over 0.1 eV lower, and 2 with one that much higher, by up to 23% of the barrier. ", "host": {"name": "Nb", "structure": "body-centred cubic", "space_group": "Im-3m (229)", "r²SCAN lattice constants, Å": [3.304, 3.304, 3.304], "r²SCAN bulk modulus, GPa": 175, "supercell": "108 sites, at least 14.02 Å from their images"}, "values": {"migration barrier, eV": {"r²SCAN": 0.28, "PBEsol": 0.27, "RPBE": 0.28, "optB86b-vdW": 0.28}, "solution energy, eV": {"r²SCAN": 1.32, "PBEsol": 1.64, "RPBE": 1.51, "optB86b-vdW": 1.71}, "highest saddle over the guest's own element, eV": {"r²SCAN": 1.6, "PBEsol": 1.9, "RPBE": 1.79, "optB86b-vdW": 1.99}, "highest saddle over the guest on a host's site, eV": {"r²SCAN": 2.78, "PBEsol": 3.13, "RPBE": 2.79, "optB86b-vdW": 3.04}, "directions": "That barrier is for travel in all three dimensions.", "agreement": "r²SCAN, PBEsol, RPBE and optB86b-vdW put the migration barrier from 0.27 to 0.28 eV, a spread of 4% of r²SCAN's value."}, "rates": {"about": "Each is log₁₀ of a rate in s⁻¹, as ν exp(−E/kT) with that functional's energy. ν is 2.8 THz, the frequency in a sine-shaped well of the limiting hop's r²SCAN height, length and mass. That leaves out the entropy and the number of equivalent hops, which can add two or more decades, and an error of 0.1 eV is 0.75 decades at 400 °C. Where the barrier is under a few kT, this law doesn't hold.", "one interstitial's passages over the highest saddle": {"100 °C": {"r²SCAN": 8.7, "PBEsol": 8.8, "RPBE": 8.7, "optB86b-vdW": 8.7}, "400 °C": {"r²SCAN": 10.4, "PBEsol": 10.4, "RPBE": 10.4, "optB86b-vdW": 10.4}, "800 °C": {"r²SCAN": 11.1, "PBEsol": 11.2, "RPBE": 11.1, "optB86b-vdW": 11.1}}}, "the lowest form, in r²SCAN": {"form": "The guest lies off the sites, 1.43 Å from the nearest. Empty or shared sites: Nb (1.4 Å from the guest), Nb (1.4 Å from the guest). An atom of Nb lies off the sites, 2.32 Å from the guest. An atom of Nb lies off the sites, 2.32 Å from the guest.", "guest's nearest atoms' distances, Å": {"Nb": [2.32, 2.32, 2.72, 2.72, 2.73, 2.73, 2.73, 2.73]}, "guest's Bader charge, e": -1.11, "guest's Bader volume, Å³": 17.4, "guest's moment, μB": 0.0, "relaxation volume, Å³": 21.0, "atoms around the guest (x y z from it, Å)": "Nb -1.35 -1.33 -1.35; Nb 1.35 1.33 1.35; Nb -0.82 2.46 -0.82; Nb 0.82 -2.46 0.82; Nb 2.47 -0.82 -0.82; Nb -0.82 -0.82 2.47; Nb 0.82 0.82 -2.47; Nb -2.47 0.82 0.82"}, "the highest saddle, in r²SCAN": {"on a hop in which": "the guest moves 1.65 Å and an atom of Nb moves 1.04 Å", "guest's nearest atoms' distances, Å": {"Nb": [2.38, 2.42, 2.52, 2.74, 2.75, 2.82, 2.82, 3.03, 3.06]}, "guest's Bader charge, e": -1.16, "guest's Bader volume, Å³": 17.7, "guest's moment, μB": 0.0, "relaxation volume, Å³": 20.7, "atoms around the guest (x y z from it, Å)": "Nb 1.67 -0.44 -1.64; Nb -1.23 1.67 1.24; Nb -1.12 -1.96 1.13; Nb -2.66 -0.21 -0.62; Nb 0.63 -0.21 2.67; Nb -0.87 1.40 -2.28; Nb 2.29 1.40 0.88; Nb -0.85 -1.82 -2.28; Nb 2.30 -1.82 0.87; Nb 0.69 3.03 -0.68"}, "path": {"about": "Energies here are r²SCAN's with the quicker settings, over form A, which is the lowest with the final ones. These hops can be repeated without end, and each round advances the guest by 1.65 Å along [1 0 0] on average.", "forms": {"A": {"energy, eV": 0.0, "form": "The guest lies off the sites, 1.43 Å from the nearest. Empty or shared sites: Nb (1.4 Å from the guest), Nb (1.4 Å from the guest). An atom of Nb lies off the sites, 2.32 Å from the guest. An atom of Nb lies off the sites, 2.32 Å from the guest."}}, "hops": [{"from": "A", "to": "A", "in which": "the guest moves 1.65 Å and an atom of Nb moves 1.04 Å", "top, eV": 0.29}]}, "run_times": ["r²SCAN relaxation of the perfect supercell, in our DFT code (108 atoms): 98 s on 16 vCPUs (AMD EPYC).", "r²SCAN single points at the full cutoff, on the fine mesh with a search for lower electronic states, and on the coarse mesh, in our DFT code, 5 runs (108 to 109 atoms): 755 to 1,872 s each on 16 vCPUs (AMD EPYC, AMD EPYC 9755).", "single points in PBEsol, RPBE, optB86b-vdW, in our DFT code, 2 runs (108 to 109 atoms): 197 to 1,328 s each on 8 vCPUs (AMD EPYC).", "relaxations of a reference crystal or molecule in each functional, in our DFT code, 4 runs (1 to 8 atoms): 5 to 12 s each on 8 vCPUs (AMD EPYC).", "a search for forms and paths with the learned potential PET-OMat-S 1.0, which only proposes structures (109 atoms): 389 s on 8 vCPUs (AMD EPYC).", "a stretch of the search for the lowest path, which is many r²SCAN relaxations and elastic bands, in our DFT code, 2 runs (109 atoms): 1 to 2,874 s each on 16 vCPUs (AMD EPYC)."]}